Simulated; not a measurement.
{"formula": "BaScO(AsO4)", "space_group": "C2/c", "property": "relaxed structure and formation energy", "method": {"name": "r²SCAN", "program": "dft", "known_error": "On oxides and halides in our tests, it missed measured formation enthalpies by 0.07 eV per atom and volumes by 1% on average. Its competing phases and elements may have used any of our builds. Put on one zero, their energies agreed within 0.13 meV per atom in nine of ten, but about one magnetic run in fifty ended in another state."}, "notes": ["A learned potential took the relaxation's first steps, and DFT finished it. No distortion of lower symmetry was looked for, except any that an order of spins or orbitals brings, so the crystal may be unstable against one.", "The hull is built from a list of measured and predicted phases of these elements, in the same method. Most of those were relaxed by a learned potential and then loosely by DFT, which in a few left the potential's cell as it was.", "In our tests the cohesive energies of 22 transition metals missed by 0.4 eV per atom on average, and a compound carries its elements' errors in proportion.", "A label such as O1 counts that element's sites, in the structure's order.", "The formation energy is relative to bcc Ba, hcp Sc (ferromagnetic in r²SCAN, unlike the real metal; the moments lower that metal by about 40 meV per Sc atom), black As (not its usual form) and O₂ molecules.", "Our list of phases has no other structure of this formula, so none was compared.", "The gap in r²SCAN is typically 20 to 30% too narrow, by our tests."], "caution": "Some of these results are doubtful; see the notes after them.", "values": {"formation_energy_eV_per_atom": -2.726, "energy_above_hull_meV_per_atom": 62, "cohesive_energy_eV_per_atom": 5.62, "band_gap_eV": 3.62, "gap_is_direct": true, "least_direct_gap_eV": 3.62, "density_g_per_cm3": 4.75, "volume_Å3_per_atom": 14.74, "magnetic_order": "none", "dimensions_of_bonding": 3, "is_polar": false, "nearest_neighbours_Å": {"As–O": 1.7, "Sc–O": 1.97, "Ba–O": 2.52}, "neighbours": {"Ba": "9 O (7 at 2.52 to 2.80 and 2 at 3.34 Å) [2 more O at 3.81 Å]", "Sc": "6 O (2 at 1.97, 2 at 2.21 and 2 at 2.28 Å, the nearest two 180° apart) [ScO₆ octahedron, uneven bonds, angles 85 to 95°]", "As": "4 O at 1.70 Å [AsO₄ tetrahedron]", "O1": "2 Sc at 1.97 Å (141° apart) and 1 Ba at 2.52 Å", "O2": "1 As at 1.70 Å, 1 Sc at 2.21 Å (As–O–Sc 129°) and 2 Ba at 2.70 and 2.80 Å", "O3": "1 As at 1.70 Å, 1 Sc at 2.28 Å (As–O–Sc 144°) and 2 Ba at 2.80 and 3.34 Å"}, "shortest_distances_of_other_pairs_Å": {"Ba–As": 3.44, "Ba–Sc": 3.68, "Sc–Sc": 3.71}, "lowest_mixture_of_other_formulas": [{"formula": "Ba3(AsO4)2", "space_group": "R-3m", "share_of_atoms": 0.542, "formation_energy_eV_per_atom": -2.524, "structure_is_from": "the Materials Project"}, {"formula": "ScAsO4", "space_group": "I4_1/amd", "share_of_atoms": 0.25, "formation_energy_eV_per_atom": -2.471, "structure_is_from": "the Materials Project"}, {"formula": "Sc2O3", "space_group": "Ia-3", "share_of_atoms": 0.208, "formation_energy_eV_per_atom": -3.857, "structure_is_from": "the Materials Project"}], "energy_above_that_mixture_meV_per_atom": 62}, "structure": {"cell": {"a": 7.164, "b": 9.616, "c": 7.427, "beta": 112.84}, "sites": [["Ba", "4e", 0, 0.33, 0.25], ["Sc", "4a", 0, 0, 0], ["As", "4e", 0, 0.6878, 0.25], ["O", "4e", 0, 0.0683, 0.25], ["O", "8f", 0.0953, 0.2106, 0.6187], ["O", "8f", 0.1783, 0.4164, 0.9112]], "relaxed_in": "r²SCAN", "before_relaxation": {"source": "a calculated one from the Alexandria database", "space_group": "C2/c", "cell": {"a": 7.267, "b": 9.733, "c": 7.512, "beta": 112.65}, "sites": [["Ba", "4e", 0, 0.3294, 0.25], ["Sc", "4a", 0, 0, 0], ["As", "4e", 0, 0.687, 0.25], ["O", "4e", 0, 0.0658, 0.25], ["O", "8f", 0.0953, 0.2109, 0.6165], ["O", "8f", 0.1783, 0.4183, 0.9115]]}}, "notes_on_the_results": {"notes": ["In a separate calculation of its elastic constants at 0 K, a strain lowered the structure's energy, so it came out mechanically unstable. These values are for it undistorted.", "Through its 9 O, Ba shares edges with 4 Ba, 4 Sc and 3 As, and corners with 2 Sc and 2 As. Through its 6 O, Sc shares edges with 4 Ba, and corners with 2 Ba, 2 Sc (Sc–O–Sc 141°) and 4 As. Through its 4 O, As shares edges with 3 Ba, and corners with 2 Ba and 4 Sc.", "No moments survive from a start with parallel spins.", "The band gap is direct, at Γ. The valence bands are as high at the zone-boundary point k = (0.5, 0.5, 0), to within 0.01 eV. Here k is in the reciprocal axes of the conventional cell."]}, "run_times": {"relaxation_and_ground_state": ["The learned potential PET-MAD, first guess at the structure, which DFT may not use (16 atoms): 13 s on 4 vCPUs (AMD EPYC).", "r²SCAN single point (16 atoms, 45 k-points, spin-polarised): 23 s on 4 vCPUs (AMD EPYC).", "r²SCAN single point (16 atoms, 180 k-points): 10 s on 16 vCPUs (AMD EPYC).", "r²SCAN relaxation (16 atoms, 45 k-points, 4 steps): 9 s on 16 vCPUs (AMD EPYC).", "r²SCAN single point with band energies (16 atoms, 45 k-points, bands at 107 k-points): 11 s on 16 vCPUs (AMD EPYC).", "r²SCAN single point with band energies (16 atoms, 45 k-points, bands at 27 k-points): 16 s on 4 vCPUs (AMD EPYC).", "Together these used 11 vCPU-minutes."]}}